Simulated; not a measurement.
{"material": "amorphous SiO₂/largely crystalline HfO₂ with an oxide layer of 50% U and 50% Zr", "family": "dipole layers between amorphous silica and largely crystalline hafnia", "design": {"dopant": "U", "codopant": "Zr", "share": 50}, "added_cations_1e14_per_cm2": {"U": 3.63, "Zr": 3.63}, "method": "Learned potentials made this structure. NEP89 quenched the two films, and PET-MAD relaxed them, and then, with every mass set to 25 u, melted the middle of the stack at 5000 K, held it at 3200 K for 4.5 ps, cooled it to 1400 K in 9 ps and then to 100 K, and relaxed it. r²SCAN at 500 eV (PAW, Γ point, dipole correction) then relaxed it for up to 12 steps, towards 0.12 eV/Å. Atoms tagged 0 stayed where the potentials put them, and those tagged 2 moved as one body. The undoped stacks' and crystalline oxides' values were calculated beforehand in the DFT code, with the same PAW files. A threshold shift is the vacuum step of a blank, which is the same stack with a layer of HfO₂, less this stack's.", "check_against_measurements": "This method missed its check: for six elements, differences between mean shifts were 0.32 V off, where 0.25 was allowed and predicting no change gives 0.44. That supports a large change's direction, and not its size. The other quantities are unchecked. No measured shift was compared for U. No measured shift was compared for Zr.", "limits": "There is no silicon channel, gate metal or fixed charge, and the layer was put at the interface by hand. The potentials have no explicit long-range electrostatics. PET-MAD's energies favour large dipoles more than r²SCAN's do, so it probably exaggerates differences between layers. The slab's free faces can set its gap. The melt's height is fixed by an assumed volume for each oxide, which the added thickness mostly repeats.", "note": "This is one small glass. Its step scatters from glass to glass by 0.6 to 1.2 V, depending on the layer, so only the mean of many is a prediction. A state's shares are as the DFT code divides it among the atoms, and another division would give other shares.", "zero_of_the_shifts": "The blank only adds HfO₂ to HfO₂, which should shift nothing, yet its vacuum step lies 0.26 ± 0.05 V from that of the stack with no layer, for an unknown cause. So the zero of these shifts is unsure by about that much, and those from the blank were mostly more negative than the measured ones. This layer's mean shift is negative from the blank and positive from the stack with no layer, so the calculation doesn't show which way it moves a threshold.", "threshold_shift_of_all_cells_V": {"mean": -0.184, "standard_error": 0.067, "cells": 123, "mean_from_the_stack_with_no_layer": 0.084}, "r2SCAN": {"vacuum_step_hafnia_less_silica_eV": -0.626, "slab_gap_eV": 1.2, "highest_filled_state_shares": {"O": 0.94, "Si": 0.0, "Hf": 0.05, "U": 0.01, "Zr": 0.01}, "lowest_empty_state_shares": {"O": 0.08, "Si": 0.0, "Hf": 0.0, "U": 0.92, "Zr": 0.0}, "threshold_shift_V": -0.933, "largest_force_left_eV_per_angstrom": 0.095, "dopants": {"U": {"effective_coordination_number": 5.03, "oxygen_bond_angstrom": 2.055, "share_of_its_oxygens_on_Si": 0.27, "share_of_its_oxygens_on_Hf": 0.59}, "Zr": {"effective_coordination_number": 4.71, "oxygen_bond_angstrom": 2.052, "share_of_its_oxygens_on_Si": 0.33, "share_of_its_oxygens_on_Hf": 0.44}}, "Si_O_Si_bridges": 42, "oxygens_on_one_Si": 12, "O_O_bonds": 0}, "structure_from_the_learned_potentials": {"cell_angstrom": [10.5, 10.5, 29.0], "elements": "O O Si O O O O Si Si O O Si O O O Si O O Si Si Si O O Si O O O Si O O Si Si O O O O O Si Si O O O Si Si O O Si O O Si O O O O O O O O O Si O Si Si O O O O Si Si O O Si O Hf O Hf O Hf Hf O O Hf Hf O O O O Hf O O O O O O O Hf O Hf O Hf O Hf O O Hf O O Hf O O O Hf O Hf O O O O O Hf O O O Hf O O O O Hf Hf O Hf Hf Hf O O O Hf O O O O O Hf U O O Zr O O O O U U Zr O O Zr O Zr O O U O O O O O O O O O", "tags": "0111010001010011100100100000110011000100101011101110101000011010111101111122111211212222112221121111121221112222222211111211121212211212222112221111111111111111111111111111", "positions_angstrom": [[2.293, 9.936, 7.021], [7.345, 0.085, 10.212], [4.496, 7.755, 11.2], [2.5, 5.906, 10.275], [10.026, 10.475, 7.226], [9.77, 7.632, 13.425], [7.614, 9.796, 5.917], [3.198, 8.731, 6.427], [0.568, 2.601, 8.494], [4.205, 1.927, 12.485], [9.346, 1.275, 5.129], [3.951, 0.473, 11.837], [1.461, 1.271, 8.502], [9.196, 4.045, 5.261], [5.899, 3.972, 12.041], [6.602, 6.49, 9.541], [9.908, 5.287, 14.439], [6.15, 9.936, 8.073], [1.002, 10.329, 7.92], [7.276, 4.77, 11.811], [3.392, 6.002, 7.303], [3.493, 7.612, 7.579], [8.424, 3.619, 11.958], [0.441, 7.893, 5.626], [5.853, 1.203, 6.111], [0.282, 7.858, 7.268], [1.754, 5.787, 7.369], [6.083, 5.442, 6.568], [7.416, 5.302, 10.277], [4.868, 0.508, 10.426], [0.398, 6.431, 8.078], [9.341, 2.633, 6.05], [1.291, 8.167, 11.379], [3.685, 3.636, 10.673], [2.081, 8.043, 5.354], [0.166, 2.857, 6.952], [4.703, 9.292, 5.945], [2.891, 4.482, 9.585], [6.062, 10.117, 6.456], [10.09, 9.16, 5.045], [0.684, 5.792, 12.205], [6.029, 2.026, 8.572], [1.187, 6.602, 10.918], [9.2, 10.286, 5.821], [1.115, 9.389, 9.226], [1.511, 3.756, 9.135], [2.094, 9.306, 10.499], [9.614, 5.577, 7.483], [6.38, 4.736, 16.414], [4.368, 3.486, 12.128], [9.801, 2.454, 9.519], [6.267, 6.156, 8.011], [3.632, 7.298, 12.453], [4.55, 5.86, 6.102], [1.557, 6.744, 14.605], [10.116, 6.56, 5.114], [7.469, 5.895, 5.795], [5.995, 3.833, 6.572], [8.076, 2.392, 7.03], [6.017, 0.548, 9.303], [3.558, 8.641, 10.198], [9.087, 5.544, 5.906], [3.385, 4.066, 14.877], [3.85, 4.76, 8.272], [8.308, 9.068, 12.085], [10.3, 0.199, 11.354], [5.175, 6.576, 10.311], [7.3, 9.039, 10.856], [6.465, 2.39, 7.054], [1.79, 3.852, 15.095], [0.168, 6.543, 9.648], [0.272, 6.419, 13.655], [6.68, 4.967, 20.284], [10.064, 8.115, 18.237], [4.918, 0.389, 21.945], [8.41, 1.651, 23.524], [8.353, 3.408, 15.151], [3.29, 8.371, 18.356], [8.522, 5.793, 19.822], [6.656, 2.802, 23.953], [10.04, 1.686, 20.074], [8.433, 5.187, 16.303], [10.156, 4.236, 22.422], [3.13, 1.62, 20.218], [4.917, 5.639, 21.94], [10.163, 0.36, 23.899], [1.407, 0.394, 21.941], [4.912, 6.898, 23.522], [5.891, 8.611, 11.607], [10.312, 4.039, 16.573], [10.166, 8.052, 23.951], [8.413, 8.367, 22.138], [4.915, 8.366, 22.133], [5.027, 6.906, 18.188], [1.36, 1.865, 18.329], [4.911, 1.651, 23.524], [9.986, 6.657, 16.761], [4.845, 5.59, 19.713], [9.154, 9.531, 14.973], [1.258, 5.616, 16.408], [3.564, 5.381, 15.85], [1.408, 1.652, 23.523], [3.127, 9.653, 20.249], [1.407, 3.118, 22.132], [1.409, 6.902, 23.518], [4.676, 4.162, 18.331], [7.378, 6.923, 15.762], [5.253, 6.528, 16.24], [6.667, 0.361, 23.896], [4.91, 3.113, 22.13], [3.16, 5.609, 23.884], [10.163, 9.488, 22.425], [8.406, 5.644, 21.941], [3.159, 4.232, 22.419], [8.408, 3.117, 22.134], [1.402, 5.642, 21.938], [8.55, 4.566, 18.228], [10.348, 1.391, 15.521], [3.674, 8.114, 16.197], [1.399, 0.369, 19.773], [1.57, 4.433, 18.259], [3.16, 8.049, 23.95], [3.134, 4.41, 20.331], [4.89, 0.427, 19.699], [10.222, 4.421, 20.236], [6.661, 5.609, 23.898], [3.23, 6.965, 19.953], [6.66, 8.051, 23.955], [3.062, 2.963, 18.793], [6.666, 9.484, 22.427], [8.418, 0.394, 21.943], [1.554, 5.852, 19.792], [10.216, 3.159, 18.538], [6.659, 4.236, 22.424], [7.434, 6.049, 12.838], [10.158, 2.803, 23.951], [3.16, 0.36, 23.892], [8.412, 6.899, 23.526], [3.159, 2.8, 23.95], [2.438, 0.208, 11.232], [10.4, 6.968, 19.883], [1.412, 8.368, 22.128], [10.157, 5.61, 23.894], [3.163, 9.484, 22.425], [7.24, 7.895, 13.862], [6.693, 9.485, 14.512], [0.398, 2.763, 12.689], [3.248, 8.408, 14.161], [4.438, 1.684, 18.043], [8.882, 1.816, 17.861], [4.302, 2.889, 15.461], [3.672, 4.336, 13.31], [9.313, 1.816, 11.448], [8.357, 0.495, 19.692], [5.691, 2.784, 16.855], [4.81, 9.608, 18.313], [1.38, 9.4, 18.346], [8.564, 0.511, 16.231], [7.447, 7.894, 9.703], [10.199, 9.635, 13.326], [4.132, 9.907, 13.028], [8.936, 1.207, 13.263], [10.231, 3.091, 14.542], [8.228, 7.356, 18.753], [6.743, 9.764, 20.305], [8.854, 9.774, 17.814], [5.289, 7.292, 14.344], [1.721, 6.901, 17.898], [10.036, 9.695, 20.223], [1.527, 9.435, 13.95], [6.73, 1.616, 19.513], [6.761, 1.27, 16.256]]}, "structure_after_r2SCAN": {"cell_angstrom": [10.5, 10.5, 29.0], "elements": "O O Si O O O O Si Si O O Si O O O Si O O Si Si Si O O Si O O O Si O O Si Si O O O O O Si Si O O O Si Si O O Si O O Si O O O O O O O O O Si O Si Si O O O O Si Si O O Si O Hf O Hf O Hf Hf O O Hf Hf O O O O Hf O O O O O O O Hf O Hf O Hf O Hf O O Hf O O Hf O O O Hf O Hf O O O O O Hf O O O Hf O O O O Hf Hf O Hf Hf Hf O O O Hf O O O O O Hf U O O Zr O O O O U U Zr O O Zr O Zr O O U O O O O O O O O O", "tags": "0111010001010011100100100000110011000100101011101110101000011010111101111122111211212222112221121111121221112222222211111211121212211212222112221111111111111111111111111111", "positions_angstrom": [[2.293, 9.936, 7.021], [7.341, 0.062, 10.217], [4.521, 7.71, 11.195], [2.534, 5.901, 10.239], [10.026, 10.475, 7.226], [9.857, 7.503, 13.353], [7.614, 9.796, 5.917], [3.198, 8.731, 6.427], [0.568, 2.601, 8.494], [4.237, 1.87, 12.449], [9.346, 1.275, 5.129], [3.951, 0.413, 11.828], [1.461, 1.271, 8.502], [9.196, 4.045, 5.261], [6.01, 3.812, 11.915], [6.629, 6.451, 9.539], [9.953, 5.122, 14.348], [6.15, 9.936, 8.073], [1.002, 10.329, 7.92], [7.35, 4.707, 11.755], [3.392, 6.002, 7.303], [3.493, 7.612, 7.579], [8.542, 3.595, 11.933], [0.441, 7.893, 5.626], [5.853, 1.203, 6.111], [0.282, 7.858, 7.268], [1.754, 5.787, 7.369], [6.083, 5.442, 6.568], [7.465, 5.247, 10.22], [4.855, 0.462, 10.402], [0.398, 6.431, 8.078], [9.341, 2.633, 6.05], [1.298, 8.131, 11.373], [3.717, 3.599, 10.636], [2.081, 8.043, 5.354], [0.166, 2.857, 6.952], [4.703, 9.292, 5.945], [2.901, 4.46, 9.577], [6.062, 10.117, 6.456], [10.09, 9.16, 5.045], [0.757, 5.68, 12.151], [6.029, 2.026, 8.572], [1.217, 6.561, 10.899], [9.2, 10.286, 5.821], [1.13, 9.373, 9.216], [1.509, 3.751, 9.139], [2.108, 9.267, 10.487], [9.614, 5.577, 7.483], [6.489, 4.592, 16.303], [4.459, 3.412, 12.054], [9.792, 2.409, 9.5], [6.267, 6.156, 8.011], [3.653, 7.224, 12.436], [4.55, 5.86, 6.102], [1.628, 6.573, 14.55], [10.116, 6.56, 5.114], [7.469, 5.895, 5.795], [5.995, 3.833, 6.572], [8.076, 2.392, 7.03], [6.014, 0.54, 9.299], [3.567, 8.592, 10.198], [9.087, 5.544, 5.906], [3.483, 3.908, 14.782], [3.85, 4.76, 8.272], [8.344, 8.984, 12.044], [10.301, 0.122, 11.313], [5.212, 6.523, 10.328], [7.308, 8.998, 10.842], [6.465, 2.39, 7.054], [1.883, 3.667, 14.936], [0.177, 6.53, 9.647], [0.337, 6.276, 13.607], [6.808, 4.715, 20.167], [10.192, 7.869, 18.183], [5.058, 0.113, 21.85], [8.55, 1.375, 23.428], [8.444, 3.217, 15.132], [3.404, 8.151, 18.324], [8.654, 5.508, 19.728], [6.796, 2.526, 23.857], [10.198, 1.442, 19.982], [8.542, 5.036, 16.248], [10.297, 3.961, 22.326], [3.283, 1.367, 20.107], [5.058, 5.363, 21.844], [10.304, 0.084, 23.803], [1.547, 0.118, 21.845], [5.052, 6.622, 23.426], [5.901, 8.584, 11.594], [10.447, 3.831, 16.461], [10.306, 7.776, 23.855], [8.554, 8.091, 22.042], [5.055, 8.09, 22.037], [5.147, 6.716, 18.122], [1.525, 1.633, 18.228], [5.051, 1.375, 23.428], [10.114, 6.443, 16.659], [4.977, 5.359, 19.621], [9.039, 9.318, 14.802], [1.393, 5.417, 16.343], [3.649, 5.201, 15.782], [1.548, 1.376, 23.427], [3.266, 9.399, 20.158], [1.547, 2.842, 22.036], [1.55, 6.626, 23.422], [4.788, 3.988, 18.19], [7.464, 6.802, 15.701], [5.343, 6.368, 16.176], [6.807, 0.085, 23.8], [5.05, 2.837, 22.034], [3.3, 5.333, 23.788], [10.303, 9.213, 22.329], [8.546, 5.368, 21.845], [3.299, 3.956, 22.323], [8.548, 2.841, 22.038], [1.542, 5.366, 21.842], [8.682, 4.285, 18.119], [10.401, 1.125, 15.234], [3.734, 7.919, 16.15], [1.551, 0.145, 19.681], [1.707, 4.202, 18.149], [3.301, 7.773, 23.854], [3.277, 4.151, 20.225], [5.053, 0.194, 19.607], [10.367, 4.154, 20.125], [6.801, 5.333, 23.802], [3.349, 6.712, 19.889], [6.801, 7.775, 23.859], [3.218, 2.726, 18.696], [6.806, 9.208, 22.331], [8.558, 0.118, 21.847], [1.677, 5.597, 19.721], [10.376, 2.914, 18.434], [6.799, 3.96, 22.328], [7.453, 5.964, 12.779], [10.298, 2.527, 23.855], [3.301, 0.084, 23.796], [8.552, 6.623, 23.43], [3.3, 2.525, 23.854], [2.436, 0.168, 11.223], [10.515, 6.707, 19.815], [1.553, 8.093, 22.032], [10.297, 5.334, 23.798], [3.304, 9.209, 22.329], [7.306, 7.844, 13.859], [6.595, 9.419, 14.367], [0.431, 2.525, 12.562], [3.295, 8.29, 14.152], [4.676, 1.514, 17.99], [9.06, 1.551, 17.764], [4.388, 2.716, 15.359], [3.83, 4.286, 13.253], [9.26, 1.716, 11.378], [8.514, 0.231, 19.599], [5.809, 2.64, 16.725], [4.904, 9.413, 18.203], [1.505, 9.186, 18.268], [8.648, 0.308, 16.151], [7.452, 7.866, 9.681], [10.268, 9.507, 13.25], [4.107, 9.842, 13.012], [8.834, 1.135, 13.158], [10.288, 2.931, 14.417], [8.355, 7.045, 18.619], [6.884, 9.518, 20.18], [8.965, 9.51, 17.694], [5.364, 7.197, 14.299], [1.811, 6.693, 17.847], [10.158, 9.425, 20.102], [1.541, 9.285, 13.973], [6.938, 1.391, 19.484], [6.876, 1.088, 16.189]]}, "run_times": ["melt and quench of 2 cells with the learned potential PET-MAD, 64 runs (172 atoms): 4,223 to 6,069 s each on 4 vCPUs (AMD EPYC).", "r²SCAN relaxation, 127 runs (172 atoms): 439 to 5,403 s each on 16 vCPUs (AMD EPYC, Intel Xeon).", "HSE06 single point, 4 runs (172 atoms): 706 to 1,193 s each on 16 vCPUs (AMD EPYC, Intel Xeon)."]}